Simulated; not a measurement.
{"formula": "Gd2V2O7", "space_group": "Fd-3m", "property": "band gap and magnetic moments under pressure", "method": {"name": "r²SCAN+U (U = 1 eV on V), from cells of slightly less and more volume with the shape and atoms relaxed, at 0 K", "program": "dft", "known_error": "In our tests of r²SCAN on nine mostly stiff crystals without moments, the gap's dE/d ln V was on average 1.0 eV from the measured one and its dE/dP 7 meV per GPa, though a soft crystal's error per GPa can be many times that, and those tests say nothing of a magnet's slopes."}, "notes": ["The remaining notes are on the crystal's structure and ground state.", "In our tests on oxides, the gap in r²SCAN with a U missed measured ones by 0.5 eV on average, and was about as often too wide as too narrow.", "r²SCAN+U can choose the wrong magnetic order, or give one to a crystal that really has none."], "caution": "Some of these results are doubtful; see the notes after them.", "values": {"gap_slope_with_pressure_meV_per_GPa": -2.0, "gap_slope_with_log_volume_eV": 0.41, "least_direct_gap_slope_with_log_volume_eV": 0.03, "log_moment_slope_with_log_volume": 0.1, "hydrostatic_bulk_modulus_GPa": 208}, "structure": {"origin_choice": 2, "cell": {"a": 10.087}, "sites": [["Gd", "16c", 0, 0, 0], ["V", "16d", 0.5, 0.5, 0.5], ["O", "8a", 0.125, 0.125, 0.125], ["O", "48f", 0.4221, 0.125, 0.125]], "relaxed_in": "r²SCAN+U (U = 1 eV on V)", "starting_structure": "a calculated one from the Alexandria database"}, "ground_state": {"method": "r²SCAN+U", "program": "dft", "energy_above_hull_meV_per_atom": 61, "band_gap_eV": 0.4, "magnetic_order": "ferrimagnetic", "kind_of_order_is_decided_in_this_method": false}, "notes_on_the_results": {"notes": ["With 1% less and more volume (steps of 0.01 in ln V), and the shape and atoms relaxed, in the same magnetic order, the pressure changes by +2.12 and −2.03 GPa, which is a bulk modulus of 208 GPa.", "The r²SCAN+U gap changes by −4 meV when squeezed and by +4 meV when stretched, so dE/d ln V is 0.41 eV and dE/dP is −2.0 meV per GPa.", "The least direct gap changes by 0 meV when squeezed and by 0 meV when stretched, so its dE/d ln V is 0.03 eV and its dE/dP is −0.2 meV per GPa.", "The integral of the spin density's size, which is 1.49 μB per atom, changes by −0.10% when squeezed and by +0.10% when stretched, so d ln m/d ln V is 0.10. The net moment doesn't change.", "A slope of under 1 eV in the volume is within the method's error, so even its sign is unsure.", "The remaining notes are on the crystal's structure and ground state.", "Learned potentials relaxed some other structures of this formula and put them higher, and DFT didn't calculate them, so one may still be lower.", "The magnetic order is undecided, since the lowest states are too close to rank with confidence."]}, "run_times": {"this_property": ["r²SCAN+U relaxation in a fixed cell, 6 runs (22 atoms, 144 k-points, spin-polarised): from 31 s (2 steps) to 50 s (3 steps) on 16 vCPUs (AMD EPYC), summing to 4.0 min.", "r²SCAN+U single point with band energies, 3 runs (22 atoms, 144 k-points, bands at 20 k-points, spin-polarised): 20 to 26 s each on 16 vCPUs (AMD EPYC), summing to 68 s.", "Together these used 82 vCPU-minutes."]}}